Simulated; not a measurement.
{"material": "amorphous SiO₂/largely crystalline HfO₂ with an oxide layer of 50% Hg and 50% Sc", "family": "dipole layers between amorphous silica and largely crystalline hafnia", "design": {"dopant": "Sc", "codopant": "Hg", "share": 50}, "added_cations_1e14_per_cm2": {"Hg": 3.63, "Sc": 3.63}, "method": "Learned potentials made this structure. NEP89 quenched the two films, and PET-MAD relaxed them, and then, with every mass set to 25 u, melted the middle of the stack at 5000 K, held it at 3200 K for 4.5 ps, cooled it to 1400 K in 9 ps and then to 100 K, and relaxed it. r²SCAN at 500 eV (PAW, Γ point, dipole correction) then relaxed it for up to 12 steps, towards 0.12 eV/Å. Atoms tagged 0 stayed where the potentials put them, and those tagged 2 moved as one body. The undoped stacks' and crystalline oxides' values were calculated beforehand in the DFT code, with the same PAW files. A threshold shift is the vacuum step of a blank, which is the same stack with a layer of HfO₂, less this stack's.", "check_against_measurements": "This method missed its check: for six elements, differences between mean shifts were 0.32 V off, where 0.25 was allowed and predicting no change gives 0.44. That supports a large change's direction, and not its size. The other quantities are unchecked. No measured shift was compared for Hg. Measured with Sc alone, in other stacks: −0.05 V for a whole film of its oxide, with fixed charge taken out (Adachi et al., ECS Transactions 11(4), 157, 2007).", "limits": "There is no silicon channel, gate metal or fixed charge, and the layer was put at the interface by hand. The potentials have no explicit long-range electrostatics. PET-MAD's energies favour large dipoles more than r²SCAN's do, so it probably exaggerates differences between layers. The slab's free faces can set its gap. The melt's height is fixed by an assumed volume for each oxide, which the added thickness mostly repeats.", "note": "This is one small glass. Its step scatters from glass to glass by 0.6 to 1.2 V, depending on the layer, so only the mean of many is a prediction. A state's shares are as the DFT code divides it among the atoms, and another division would give other shares.", "zero_of_the_shifts": "The blank only adds HfO₂ to HfO₂, which should shift nothing, yet its vacuum step lies 0.26 ± 0.05 V from that of the stack with no layer, for an unknown cause. So the zero of these shifts is unsure by about that much, and those from the blank were mostly more negative than the measured ones.", "r2SCAN": {"vacuum_step_hafnia_less_silica_eV": -1.227, "slab_gap_eV": 1.505, "highest_filled_state_shares": {"O": 0.78, "Si": 0.04, "Hf": 0.0, "Hg": 0.18, "Sc": 0.0}, "lowest_empty_state_shares": {"O": 0.43, "Si": 0.01, "Hf": 0.04, "Hg": 0.49, "Sc": 0.02}, "threshold_shift_V": -0.124, "largest_force_left_eV_per_angstrom": 3.264, "dopants": {"Hg": {"effective_coordination_number": 2.1, "oxygen_bond_angstrom": 2.027, "share_of_its_oxygens_on_Si": 0.44, "share_of_its_oxygens_on_Hf": 0.67}, "Sc": {"effective_coordination_number": 4.92, "oxygen_bond_angstrom": 2.087, "share_of_its_oxygens_on_Si": 0.17, "share_of_its_oxygens_on_Hf": 0.94}}, "Si_O_Si_bridges": 44, "oxygens_on_one_Si": 8, "O_O_bonds": 0}, "structure_from_the_learned_potentials": {"cell_angstrom": [10.5, 10.5, 29.0], "elements": "O O O O Si O O Si O Si O Si O O O O O Si Si O O Si Si Si O Si O O O Si O O O Si Si O O O Si O Si O O Si O Si O O Si O O O O O Si O O O O O O Si O Si Si O O O Si O O Si O O Hf O O O O O Hf O Hf Hf O O O Hf Hf O Hf Hf O O Hf Hf O O O O O O O O O Hf O O Hf Hf O O O O O O O Hf O O O Hf Hf Hf O Hf Hf O O O Hf O O O Hf O O O Hf O Hf O Hf O O O O O Hg O Sc Sc O Sc Hg O Hg Hg O O O Sc", "tags": "111010101100111010101010011111110101000001110000000000011001110011110001112212122212112122222111111122121221212212112121112111222212211221112122111111111111111111", "positions_angstrom": [[2.247, 5.454, 11.897], [7.916, 7.971, 10.107], [9.853, 2.124, 12.229], [5.884, 2.443, 5.667], [0.627, 1.325, 11.66], [0.564, 1.267, 5.582], [7.202, 2.395, 12.086], [8.22, 1.629, 8.467], [8.979, 5.832, 8.972], [2.084, 5.423, 10.277], [4.979, 0.571, 7.433], [3.121, 4.092, 7.85], [5.992, 0.174, 12.736], [8.439, 8.003, 12.994], [1.394, 7.86, 12.535], [8.508, 2.124, 5.428], [0.04, 8.909, 14.449], [9.2, 8.319, 6.044], [2.692, 7.817, 8.542], [8.0, 7.351, 5.438], [5.858, 1.072, 10.07], [5.835, 0.018, 8.686], [8.235, 7.216, 11.588], [1.862, 1.843, 8.944], [3.276, 1.653, 5.798], [4.104, 9.098, 10.499], [8.557, 1.817, 9.992], [1.955, 6.859, 9.596], [0.205, 5.864, 13.803], [1.58, 6.352, 13.1], [0.658, 4.665, 10.052], [2.975, 9.168, 9.338], [7.012, 6.582, 7.715], [9.686, 5.282, 10.288], [3.934, 6.487, 6.337], [5.415, 9.196, 9.455], [9.583, 1.3, 7.664], [5.411, 6.386, 5.643], [4.66, 1.943, 6.617], [0.157, 7.94, 5.395], [6.974, 6.236, 6.114], [0.504, 10.298, 12.174], [3.21, 1.938, 9.819], [8.597, 2.656, 11.354], [1.915, 0.639, 7.853], [9.534, 1.0, 6.06], [1.792, 3.168, 7.982], [2.84, 7.321, 5.478], [8.152, 7.243, 8.676], [7.395, 0.229, 8.279], [2.162, 9.77, 5.592], [4.149, 7.168, 7.779], [7.429, 4.682, 5.796], [3.195, 5.057, 6.562], [1.643, 8.293, 5.975], [4.622, 2.224, 12.081], [4.146, 7.758, 11.29], [9.048, 9.944, 5.793], [7.467, 2.858, 7.709], [9.695, 6.525, 11.319], [3.234, 4.733, 9.36], [6.006, 1.379, 11.677], [4.41, 3.12, 7.706], [1.981, 0.748, 6.207], [3.376, 1.512, 11.355], [0.71, 1.496, 10.038], [7.022, 6.161, 11.821], [2.052, 1.882, 12.211], [7.337, 3.072, 6.101], [9.196, 7.953, 7.647], [1.437, 8.235, 7.572], [1.162, 9.283, 13.25], [7.692, 7.677, 16.019], [0.381, 8.56, 19.907], [2.336, 0.559, 23.177], [0.584, 6.958, 23.601], [7.474, 0.44, 18.884], [2.34, 9.806, 21.593], [1.039, 5.598, 19.006], [5.837, 9.813, 21.589], [9.335, 0.56, 23.175], [5.837, 7.286, 21.79], [9.347, 9.988, 19.479], [5.836, 0.563, 23.174], [9.098, 6.318, 18.883], [9.361, 8.781, 17.846], [5.836, 2.036, 21.784], [4.557, 0.169, 14.224], [7.587, 8.4, 22.073], [7.587, 4.518, 23.546], [5.836, 5.812, 23.178], [0.588, 3.146, 22.075], [4.088, 4.517, 23.55], [0.563, 3.312, 20.03], [7.712, 7.519, 18.165], [0.294, 2.006, 17.234], [3.953, 9.808, 16.162], [3.843, 5.36, 18.767], [6.248, 6.13, 18.588], [2.244, 2.747, 17.884], [0.586, 4.516, 23.546], [9.337, 7.281, 21.78], [8.543, 5.205, 14.939], [7.59, 6.96, 23.6], [7.557, 8.599, 19.938], [7.587, 3.15, 22.072], [2.336, 7.278, 21.787], [5.947, 8.669, 17.913], [4.085, 8.398, 22.077], [9.498, 4.443, 19.412], [7.587, 9.768, 23.548], [0.585, 9.765, 23.544], [10.248, 1.051, 18.93], [2.336, 2.029, 21.785], [4.86, 0.769, 18.299], [3.945, 1.789, 15.234], [4.084, 6.958, 23.605], [5.778, 4.228, 19.186], [9.338, 2.032, 21.785], [6.262, 0.193, 15.548], [4.165, 3.207, 19.99], [2.371, 4.08, 19.4], [4.086, 3.149, 22.075], [4.272, 7.222, 18.301], [4.298, 8.504, 19.892], [9.207, 7.132, 14.71], [2.336, 5.809, 23.178], [5.836, 4.564, 21.591], [4.086, 1.709, 23.601], [4.088, 9.767, 23.55], [3.314, 1.134, 16.973], [7.585, 1.71, 23.598], [9.334, 9.809, 21.59], [8.769, 4.177, 10.988], [5.774, 9.952, 19.484], [9.337, 4.558, 21.589], [0.586, 1.707, 23.604], [10.448, 6.709, 16.334], [0.499, 7.363, 18.252], [4.814, 8.576, 14.195], [9.336, 5.812, 23.172], [7.643, 3.648, 19.877], [0.587, 8.395, 22.072], [2.339, 4.558, 21.594], [0.668, 2.964, 15.48], [1.488, 0.445, 16.765], [4.579, 7.138, 16.318], [9.755, 3.834, 17.544], [9.534, 10.422, 15.385], [8.813, 1.435, 16.452], [2.991, 8.165, 15.571], [10.34, 4.626, 15.691], [2.488, 9.772, 14.011], [6.843, 1.386, 17.184], [6.592, 4.603, 15.134], [3.667, 10.404, 11.43], [5.664, 7.299, 12.828], [4.134, 4.912, 14.698], [2.635, 6.398, 14.355], [2.383, 7.776, 17.57], [6.127, 3.229, 17.517], [5.926, 8.708, 15.878]]}, "structure_after_r2SCAN": {"cell_angstrom": [10.5, 10.5, 29.0], "elements": "O O O O Si O O Si O Si O Si O O O O O Si Si O O Si Si Si O Si O O O Si O O O Si Si O O O Si O Si O O Si O Si O O Si O O O O O Si O O O O O O Si O Si Si O O O Si O O Si O O Hf O O O O O Hf O Hf Hf O O O Hf Hf O Hf Hf O O Hf Hf O O O O O O O O O Hf O O Hf Hf O O O O O O O Hf O O O Hf Hf Hf O Hf Hf O O O Hf O O O Hf O O O Hf O Hf O Hf O O O O O Hg O Sc Sc O Sc Hg O Hg Hg O O O Sc", "tags": "111010101100111010101010011111110101000001110000000000011001110011110001112212122212112122222111111122121221212212112121112111222212211221112122111111111111111111", "positions_angstrom": [[2.417, 5.388, 11.85], [7.974, 8.021, 10.091], [9.863, 1.93, 12.237], [5.884, 2.443, 5.667], [0.671, 1.213, 11.63], [0.564, 1.267, 5.582], [7.228, 2.429, 12.032], [8.22, 1.629, 8.467], [8.94, 5.819, 9.058], [2.143, 5.438, 10.245], [4.979, 0.571, 7.433], [3.121, 4.092, 7.85], [6.189, 0.123, 12.592], [8.616, 8.155, 12.907], [1.889, 7.818, 12.805], [8.508, 2.124, 5.428], [0.311, 8.961, 14.419], [9.2, 8.319, 6.044], [2.704, 7.828, 8.529], [8.0, 7.351, 5.438], [5.837, 1.131, 10.019], [5.835, 0.018, 8.686], [8.362, 7.296, 11.551], [1.862, 1.843, 8.944], [3.276, 1.653, 5.798], [4.175, 9.038, 10.463], [8.576, 1.9, 9.975], [1.989, 6.891, 9.617], [0.467, 5.862, 13.764], [1.93, 6.216, 13.151], [0.716, 4.699, 10.031], [3.046, 9.175, 9.309], [7.012, 6.582, 7.715], [9.749, 5.297, 10.33], [3.934, 6.487, 6.337], [5.496, 9.181, 9.45], [9.583, 1.3, 7.664], [5.411, 6.386, 5.643], [4.66, 1.943, 6.617], [0.157, 7.94, 5.395], [6.974, 6.236, 6.114], [0.705, 10.157, 12.084], [3.207, 1.939, 9.849], [8.677, 2.649, 11.381], [1.915, 0.639, 7.853], [9.534, 1.0, 6.06], [1.792, 3.168, 7.982], [2.84, 7.321, 5.478], [8.152, 7.243, 8.676], [7.395, 0.229, 8.279], [2.162, 9.77, 5.592], [4.149, 7.168, 7.779], [7.429, 4.682, 5.796], [3.195, 5.057, 6.562], [1.643, 8.293, 5.975], [4.652, 2.07, 12.201], [4.222, 7.682, 11.211], [9.048, 9.944, 5.793], [7.467, 2.858, 7.709], [9.827, 6.588, 11.308], [3.283, 4.744, 9.337], [6.084, 1.38, 11.599], [4.41, 3.12, 7.706], [1.981, 0.748, 6.207], [3.404, 1.436, 11.354], [0.711, 1.467, 10.028], [7.216, 6.184, 11.836], [2.076, 1.824, 12.201], [7.337, 3.072, 6.101], [9.196, 7.953, 7.647], [1.437, 8.235, 7.572], [1.45, 9.31, 13.252], [8.04, 7.879, 15.874], [0.787, 8.689, 19.707], [2.739, 0.691, 23.002], [0.987, 7.09, 23.426], [7.877, 0.545, 18.603], [2.743, 9.938, 21.417], [1.413, 5.711, 18.755], [6.24, 9.945, 21.414], [9.738, 0.692, 23.0], [6.24, 7.418, 21.615], [9.763, 10.118, 19.325], [6.239, 0.695, 22.998], [9.476, 6.507, 18.774], [9.76, 8.942, 17.667], [6.239, 2.168, 21.608], [4.769, 0.245, 14.028], [7.99, 8.532, 21.898], [7.99, 4.65, 23.371], [6.239, 5.944, 23.002], [0.991, 3.277, 21.9], [4.491, 4.649, 23.374], [0.946, 3.46, 19.802], [8.111, 7.703, 18.004], [0.713, 2.243, 17.226], [4.245, 9.945, 16.009], [4.262, 5.538, 18.658], [6.658, 6.276, 18.415], [2.723, 2.83, 17.83], [0.99, 4.647, 23.371], [9.74, 7.413, 21.605], [8.574, 5.369, 14.79], [7.993, 7.092, 23.424], [7.943, 8.766, 19.75], [7.99, 3.282, 21.897], [2.74, 7.41, 21.611], [6.311, 8.816, 17.716], [4.488, 8.53, 21.901], [9.868, 4.633, 19.271], [7.99, 9.9, 23.372], [0.988, 9.897, 23.368], [10.641, 1.202, 18.807], [2.74, 2.16, 21.61], [5.274, 0.94, 18.154], [4.351, 2.105, 15.194], [4.487, 7.09, 23.43], [6.145, 4.476, 19.205], [9.741, 2.164, 21.61], [6.541, 0.364, 15.381], [4.58, 3.369, 19.82], [2.772, 4.267, 19.283], [4.489, 3.281, 21.899], [4.665, 7.372, 18.125], [4.704, 8.655, 19.697], [9.415, 7.25, 14.536], [2.739, 5.941, 23.003], [6.239, 4.696, 21.416], [4.489, 1.84, 23.426], [4.491, 9.899, 23.375], [3.655, 1.188, 16.923], [7.988, 1.842, 23.423], [9.737, 9.941, 21.414], [8.984, 4.171, 11.179], [6.183, 10.076, 19.322], [9.74, 4.69, 21.413], [0.989, 1.839, 23.429], [10.653, 6.788, 16.213], [0.874, 7.502, 18.059], [5.019, 8.716, 14.054], [9.739, 5.943, 22.997], [8.004, 3.788, 19.676], [0.99, 8.527, 21.897], [2.742, 4.689, 21.418], [1.32, 3.393, 15.584], [1.795, 0.67, 16.602], [5.011, 7.18, 16.126], [9.911, 3.976, 17.396], [9.936, 10.532, 15.379], [9.235, 1.67, 16.272], [3.408, 8.126, 15.379], [10.572, 4.798, 15.603], [2.722, 9.983, 13.965], [7.226, 1.491, 16.966], [7.11, 4.584, 15.886], [3.756, 10.347, 11.417], [5.777, 7.322, 12.726], [4.028, 4.019, 14.88], [3.089, 6.08, 14.354], [2.776, 7.845, 17.346], [6.296, 3.475, 17.255], [6.274, 8.848, 15.691]]}, "run_times": ["melt and quench of 2 cells with the learned potential PET-MAD, 64 runs (162 atoms): 2,800 to 8,957 s each on 4 vCPUs (AMD EPYC, Intel Xeon).", "r²SCAN relaxation, 122 runs (162 atoms): 133 to 1,452 s each on 16 vCPUs (AMD EPYC, Intel Xeon).", "HSE06 single point, 2 runs (162 atoms): 422 to 810 s each on 16 vCPUs (AMD EPYC, Intel Xeon)."]}